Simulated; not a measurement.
{"formula": "Sn2PTe", "space_group": "R-3m", "property": "orbital make-up of the electronic states", "method": {"name": "r²SCAN+rVV10, with Löwdin's projections of the states", "program": "our DFT code", "known_error": "In our tests on 61 crystals, our DFT code and VASP agreed within 0.05 eV on a centre and 1 point on a share nine times in ten, but another choice of orbitals often changes a share by 10 to 60% of itself, and typically moves a centre by 0.1 eV, or by 0.3 for an early metal's d and 0.7 for a metal's p."}, "notes": ["Our DFT code projects the states on free atoms' orbitals, made orthogonal by Löwdin's method, and our own script averages over energy, so counts and shares are approximate.", "A shell's centre is the mean energy of the middle 80% of its filled states, over all its element's atoms, and its marks are the means around their 10% and 90% points. Its count includes its share of the bonds, so a formally empty shell has one too.", "Energies are from the Fermi level, and states are counted down to −17 eV. A shell may have gaps between its marks, so its centre is a mean and needn't be a level. Weight in a distant band can pull a mark far out, and the centre too.", "Densities of states are of both spins, and are converged to about 5%, except beside narrow peaks and in dips. Those at the Fermi level are averaged over about 0.1 eV, so beside a steep edge they take in its tail.", "The rest of the states lies in shells that aren't named, such as most elements' outer s, or in no orbital, as between the atoms.", "These states are calculated without spin–orbit coupling, which would split Sn 5p and Te 5p."], "structure": {"cell": {"a": 4.129, "c": 20.992}, "sites": [["Sn", "6c", 0, 0, 0.262], ["P", "3a", 0, 0, 0], ["Te", "3b", 0, 0, 0.5]], "relaxed_in": "r²SCAN+rVV10", "starting_structure": "a calculated one from the Open Quantum Materials Database"}, "values": {"filled_shells": {"Sn 5s": {"electrons_per_atom": 1.7, "centre_eV": -6.45, "lower_mark_eV": -10.6, "upper_mark_eV": -1.1}, "Sn 5p": {"electrons_per_atom": 2.0, "centre_eV": null, "lower_mark_eV": null, "upper_mark_eV": -1.0}, "P 3p": {"electrons_per_atom": 3.7, "centre_eV": -3.43, "lower_mark_eV": -7.5, "upper_mark_eV": -0.9}, "Te 5s": {"electrons_per_atom": 1.8, "centre_eV": -11.43, "lower_mark_eV": -12.6, "upper_mark_eV": -6.9}, "Te 5p": {"electrons_per_atom": 4.2, "centre_eV": -3.03, "lower_mark_eV": -6.6, "upper_mark_eV": -0.9}}, "states_at_the_fermi_level_per_eV_per_atom": 0.5, "mean_states_per_eV_per_atom_in_ranges_from_the_fermi_level": {"−1.5 to 0 eV": 0.44, "−0.3 to 0 eV": 0.54, "0 to 0.3 eV": 0.41, "0 to 1.5 eV": 0.25}, "shares_at_the_fermi_level_percent": {"Te 5p": 26, "P 3p": 25, "Sn 5s": 22, "Sn 5p": 22, "Te 5s": 1, "the rest": 5}, "states_at_the_fermi_level_per_eV_per_atom_of_its_element": {"Sn 5s": 0.22, "Sn 5p": 0.22, "P 3p": 0.5, "Te 5s": 0.016, "Te 5p": 0.52}}, "ground_state": {"method": "r²SCAN+rVV10", "program": "our DFT code", "energy_above_hull_meV_per_atom": 64, "magnetic_order": "none"}, "notes_on_the_results": {"notes": ["Part of Sn 5p lies far down, among the s bands, which pull its lower mark down to −11.5 eV, and can pull its centre too, which comes out at −4.35 eV, so neither is given as a value.", "Within 1.5 eV of the Fermi level the density of states, per eV and atom and averaged over about 0.1 eV, is highest (0.61) at the lower end of that range. Within 1.5 eV of the Fermi level it is lowest (0.075) at +0.85 eV."]}, "run_times": {"this_property": ["Our DFT code, r²SCAN+rVV10 single point with density of states (4 atoms, 10×10×10 k-mesh, 19×19×19 k-mesh for the density of states): 13 s on 16 vCPUs (AMD EPYC)."]}}